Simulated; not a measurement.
{"reaction": "AgCl(PEt3) → AgCl + PEt3", "what": "Loss of PEt3 from chloro(triethylphosphine)silver as a neutral molecule, in the gas", "ligands": {"PEt3": "triethylphosphine"}, "about": "Each species is calculated as one uncharged molecule in vacuum, in its lowest form found, whatever its form in a real solid, liquid or vapour. Molecules are chosen to fill series, and some have never been made.", "series": ["Loss of PEt3 from MCl(PEt3) as a neutral molecule, in the gas", "Loss of L from AgClL as a neutral molecule, in the gas"], "method": {"program": "The DFT code, in Gaussian basis sets, with all electrons and scalar relativity (X2C).", "structures": "Shapes, conformers and spins were searched with the learned potential OrbMol-v2. The lowest few of each spin were then relaxed in PBE0-D3(BJ), which also gave the harmonic vibrations. That used x2c-TZVPPall on C and H, and the energies' basis on other atoms.", "energies": "Single points on those structures, each with a search for lower electronic states, in x2c-TZVPPall (quadruple zeta from K on) with added diffuse functions, and with no counterpoise correction. Open shells are unrestricted, and so is a singlet where that lowers it. Each species has the spin that is lowest in ωB97M-V, which is the main method. ωB97M(2) is a double hybrid. Its second-order term can fail badly for a partly filled d shell, above all in the first row.", "CCSD(T)": "On restricted Hartree–Fock orbitals, in x2c-TZVPPall, plus MP2's change on going to x2c-QZVPPall with added diffuse functions. Hf to Hg instead have cc-pwCVTZ-PP and cc-pwCVQZ-PP, with core potentials. The valence is correlated, with any shells just under it, and the rest is frozen. It isn't extrapolated to a complete basis.", "thermal_terms": "An ideal gas at 1 bar, of rigid rotors with PBE0-D3(BJ)'s unscaled harmonic vibrations. The entropy of modes under about 100 cm⁻¹ is damped by Grimme's formula. Only one conformer counts, so entropies and free energies of floppy molecules are rough. All the methods share these terms, and the spin–orbit shift.", "charges_and_bond_orders": "Intrinsic charges and spin populations come from the DFT code's own form of intrinsic atomic orbitals, and bond orders are Wiberg–Mayer indices in similar orbitals.", "spin_orbit_coupling": "Its shift is that of self-consistent two-component PBE0, in a triple-zeta basis with spin–orbit core potentials on heavy atoms. A light degenerate radical has its first-order lowering instead, and a free F, Cl or Br atom has its hydride's shift plus that lowering (an atom's from the DFT code's built-in PBE atom)."}, "check_against_measurements": "This reaction counts as unchecked, as the check had too few cases like it. On 25 measured binding enthalpies of neutral ligands (mostly CO on transition metals, and amines and ethers on group 13), ωB97M-V is off by a mean of 13 kJ/mol (12%), and misses the marks that were set beforehand.", "check_of_the_search": "Of 139 random reactions that were searched again, with 2.5 times the effort and other random starts, 0 of 263 species and 2 of 32 saddles came out over 4 kJ/mol lower. The largest fall in a barrier was 41 kJ/mol (13%). The reaction enthalpies moved by a mean of 0.1 kJ/mol (0.04%). That leaves out 1 whose repeat hadn't ended.", "products_less_reactants": {"enthalpy_at_298_K_kJ_per_mol": {"ωB97M-V": 179.3, "PBE0-D3(BJ)": 196.9, "r²SCAN-D4": 208.6, "ωB97M(2)": 195.1, "CCSD(T)": 195.7}, "agreement": "The 5 values agree on its sign. They span 29 kJ/mol, or 16% of ωB97M-V's.", "its_parts_kJ_per_mol": {"ωB97M-V electronic energy": 185.1, "spin–orbit shift": 0.6, "PBE0-D3(BJ) zero-point energy": -5.7, "heating to 298 K": -0.7}, "PBE0-D3(BJ)_entropy_at_298_K_J_per_mol_K": 156, "ωB97M-V_Gibbs_energy_at_1_bar_kJ_per_mol": {"298 K": 133, "500 K": 99, "700 K": 65}, "D3(BJ)_dispersion's_part_of_PBE0's_value_kJ_per_mol": 17.6}, "the_broken_bond_in_PBE0-D3(BJ)": {"ligand": "PEt3", "distances_Å": {"Ag–P": 2.324}, "bond_order": 0.5, "relaxed_force_constant_N_per_m": 138, "ligand's_intrinsic_charge_e": 0.27, "ligand's_Bader_charge_e": 0.34, "electronic_energy_to_part_the_unrelaxed_fragments_kJ_per_mol": 210, "their_relaxation_afterwards_kJ_per_mol": {"the rest": 0, "the ligand": -7}}, "ceilings_on_the_rate": {"method": "A rough ceiling, as no path was searched: the equilibrium constant, times the rate at which the two products would rejoin if every collision of hard spheres 5 Å across did so, and at most kT/h. A barrier to rejoining, a change of spin or the need to line up makes the real rate lower, perhaps by powers of ten. It's the forward rate alone, in the high-pressure limit, so a small molecule at a reactor's pressure can be far slower, and a surface far faster. The rates aren't checked against measurements, and an error of 10 kJ/mol changes one 8-fold at 300 °C. The methods share their entropies, whose error can be tenfold too, and isn't in the spread.", "200 °C": {"log10_of_the_rate_per_s": {"ωB97M-V": -1.7, "PBE0-D3(BJ)": -3.7, "r²SCAN-D4": -5.0, "ωB97M(2)": -3.5, "CCSD(T)": -3.5}, "spread_across_methods_in_powers_of_ten": 3.2, "in_ωB97M-V": {"set_by": "the products' parting", "ΔH_kJ_per_mol": 178, "log10_of_the_prefactor_of_exp(−ΔH/RT)_per_s": 17.9}}, "300 °C": {"log10_of_the_rate_per_s": {"ωB97M-V": 1.8, "PBE0-D3(BJ)": 0.2, "r²SCAN-D4": -0.9, "ωB97M(2)": 0.3, "CCSD(T)": 0.3}, "spread_across_methods_in_powers_of_ten": 2.7, "in_ωB97M-V": {"set_by": "the products' parting", "ΔH_kJ_per_mol": 176, "log10_of_the_prefactor_of_exp(−ΔH/RT)_per_s": 17.8}}, "400 °C": {"log10_of_the_rate_per_s": {"ωB97M-V": 4.2, "PBE0-D3(BJ)": 2.8, "r²SCAN-D4": 1.9, "ωB97M(2)": 3.0, "CCSD(T)": 2.9}, "spread_across_methods_in_powers_of_ten": 2.3, "in_ωB97M-V": {"set_by": "the products' parting", "ΔH_kJ_per_mol": 175, "log10_of_the_prefactor_of_exp(−ΔH/RT)_per_s": 17.8}}}, "species": [{"species": "AgCl(PEt3)", "name": "chloro(triethylphosphine)silver", "formula": "C6H15AgClP", "spin": "singlet", "starts_relaxed": {"by the learned potential": 48, "by DFT, until clearly higher": 3}, "in_PBE0-D3(BJ)": {"bonds_to_the_centre": [{"ligand": "Cl", "count": 1, "distances_Å": {"Ag–Cl": 2.291}, "bond_order": 0.47, "relaxed_force_constant_N_per_m": 177, "ligand's_intrinsic_charge_e": -0.7}, {"ligand": "PEt3", "count": 1, "distances_Å": {"Ag–P": 2.324}, "bond_order": 0.5, "relaxed_force_constant_N_per_m": 138, "ligand's_intrinsic_charge_e": 0.27}], "angles_degrees": {"Cl–Ag–P": [180]}, "centre's_charge_e": {"intrinsic": 0.43, "Bader": 0.3}, "dipole_moment_D": 10.06, "highest_filled_level_eV": -6.74, "orbital_gap_eV": 6.18, "zero_point_energy_kJ_per_mol": 529.7, "entropy_at_298_K_J_per_mol_K": 500, "strongest_harmonic_infrared_bands_[cm⁻¹,km/mol]": [[326, 37], [772, 48], [1494, 44], [3052, 89], [3132, 98]], "atoms_Å": "Ag 0.000 0.000 0.000; Cl -2.010 1.041 -0.350; C 2.864 0.690 2.386; C 3.328 -0.005 1.115; P 2.038 -1.058 0.358; C 1.959 -2.510 1.468; C 0.906 -3.525 1.054; C 2.843 -1.711 -1.149; C 2.981 -0.673 -2.251; H 1.985 1.307 2.196; H 2.606 -0.025 3.168; H 3.651 1.335 2.779; H 3.606 0.735 0.362; H 4.211 -0.625 1.299; H 2.955 -2.963 1.511; H 1.738 -2.125 2.467; H 1.115 -3.948 0.070; H -0.085 -3.068 1.016; H 0.869 -4.351 1.765; H 3.817 -2.124 -0.866; H 2.228 -2.545 -1.493; H 2.008 -0.266 -2.530; H 3.615 0.161 -1.946; H 3.429 -1.116 -3.142"}}, {"species": "AgCl", "name": "silver monochloride", "formula": "AgCl", "spin": "singlet", "spins_tried": ["singlet", "triplet"], "starts_relaxed": {"by the learned potential": 14, "by DFT, until clearly higher": 2}, "in_PBE0-D3(BJ)": {"bonds_to_the_centre": [{"ligand": "Cl", "count": 1, "distances_Å": {"Ag–Cl": 2.289}, "bond_order": 0.68, "relaxed_force_constant_N_per_m": 175, "ligand's_intrinsic_charge_e": -0.62}], "centre's_charge_e": {"intrinsic": 0.62, "Bader": 0.56}, "dipole_moment_D": 5.67, "highest_filled_level_eV": -7.58, "orbital_gap_eV": 4.43, "zero_point_energy_kJ_per_mol": 2.0, "entropy_at_298_K_J_per_mol_K": 246, "strongest_harmonic_infrared_bands_[cm⁻¹,km/mol]": [[333, 19]], "atoms_Å": "Ag 0.000 0.000 0.000; Cl 0.054 0.846 2.126"}}, {"species": "PEt3", "name": "triethylphosphine", "formula": "C6H15P", "smiles": "CCP(CC)CC", "spin": "singlet"}], "run_times": ["search over shapes, conformers and spins, with the learned potential OrbMol-v2, 3 runs (2 to 24 atoms): 14 to 201 s each on 4 vCPUs (AMD EPYC).", "PBE0-D3(BJ) relaxations and vibrations, in the DFT code, 2 runs (22 to 24 atoms): 71 to 647 s each on 8 vCPUs (AMD EPYC).", "single points in four functionals, with PBE0's charges and bond orders, in the DFT code, 2 runs (22 to 24 atoms): 69 to 214 s each on 8 vCPUs (AMD EPYC).", "PBE0-D3(BJ) relaxations and vibrations, in the DFT code (2 atoms): 98 s on 4 vCPUs (AMD EPYC).", "single points in four functionals, with PBE0's charges and bond orders, in the DFT code (2 atoms): 43 s on 4 vCPUs (AMD EPYC).", "PBE0 single points without and with spin–orbit coupling, in the DFT code, 2 runs (22 to 24 atoms): 8 to 27 s each on 8 vCPUs (AMD EPYC).", "CCSD(T) in a triple-zeta basis, and MP2 in a quadruple-zeta one, in the DFT code (24 atoms): 32 s on one H200.", "PBE0 single points without and with spin–orbit coupling, in the DFT code (2 atoms): 7 s on 4 vCPUs (AMD EPYC).", "CCSD(T) in a triple-zeta basis, and MP2 in a quadruple-zeta one, in the DFT code (2 atoms): 10 s on 4 vCPUs (AMD EPYC).", "CCSD(T) in a triple-zeta basis, and MP2 in a quadruple-zeta one, in the DFT code (22 atoms): 247 s on 16 vCPUs (AMD EPYC).", "PBE0-D3(BJ) single points of the two unrelaxed fragments, in the DFT code (2 atoms): 13 s on 8 vCPUs (AMD EPYC)."]}